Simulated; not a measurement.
{"formula": "Ce4N2Te2S", "space_group": "C2/m", "property": "plasma frequency and Fermi velocity", "method": {"name": "r²SCAN", "program": "The DFT code and BoltzTraP2 26.3.1", "known_error": "In our tests on 28 metals, its plasma frequencies missed the measured ones by 13% in the median and were mostly too high, most of all in the magnets Fe and FeSn, at 1.7 and 2.6 times the measured."}, "notes": ["BoltzTraP2 interpolated the bands from 770 irreducible k-points. The sums over the Fermi surface are at 300 K, without spin–orbit coupling. The plasma frequency is Drude's, unscreened. All electrons are taken to have one mean free path λ, which isn't calculated. Correlations that make electrons heavier are left out.", "These are the figures of the magnetic order that is given, and can change much with that order.", "Where Ce's 4f states lie at the Fermi level, their correlation can make the real velocity and plasma frequency far lower.", "The remaining notes are on the crystal's structure and ground state.", "r²SCAN leaves the 4f electron of trivalent Ce at the Fermi level, which can make an insulator a metal. A partly filled 4f shell has several states in r²SCAN, and a calculation can end in one that is up to 0.1 eV per atom above the lowest.", "r²SCAN can give a metal moments that are too large, or that the real one lacks, and can choose the wrong order."], "caution": "The crystal's structure or ground state is in some doubt; see the notes after the results.", "values": {"plasma_frequency_eV": 0.82, "rms_fermi_velocity_1e5_m_per_s": 0.85, "resistivity_times_mean_free_path_1e-16_ohm_m2": 99.9, "lowest_plasma_frequency_eV": 0.35, "highest_plasma_frequency_eV": 1.17, "resistivity_times_mean_free_path_along_best_axis_1e-16_ohm_m2": 64.8, "resistivity_times_mean_free_path_along_worst_axis_1e-16_ohm_m2": 226, "spin_polarisation_of_current_percent": 7}, "structure": {"cell": {"a": 15.593, "b": 4.105, "c": 7.59, "beta": 110.03}, "sites": [["Ce", "4i", 0.2112, 0, 0.154], ["Ce", "4i", 0.4646, 0, 0.2342], ["N", "4i", 0.3256, 0, 0.0206], ["Te", "4i", 0.1326, 0, 0.5379], ["S", "2a", 0, 0, 0]], "relaxed_in": "r²SCAN", "starting_structure": "a calculated one from the Alexandria database"}, "ground_state": {"method": "r²SCAN", "program": "dft", "energy_above_hull_meV_per_atom": 0, "magnetic_order": "ferromagnetic", "kind_of_order_is_decided_in_this_method": false}, "notes_on_the_results": {"notes": ["The plasma frequency is 1.17 eV along b, 0.72 at 11° from c and 0.35 at 11° from the normal to the bc plane, with a root mean square of 0.82.", "The resistivity times λ is 64.8 × 10⁻¹⁶ Ω m² along b, 98.3 at 23° from [10−1] and 226 at 17° from [101], with a harmonic mean of 99.9.", "The mean plasma frequency is 0.60 eV for the majority spin and 0.56 eV for the minority spin, which add in squares. In these sums the two spins have 0.84 and 0.06 states per eV and atom, with root-mean-square velocities of 0.64 and 2.30 × 10⁵ m/s. With one relaxation time, the current's spin polarisation is 7%, in favour of the majority spin.", "The remaining notes are on the crystal's structure and ground state.", "The magnetic order is undecided, since the lowest states are too close to rank with confidence."]}, "run_times": {"this_property": ["r²SCAN single point with band energies, 5 runs (9 atoms, 432 k-points, spin-polarised): from 2.9 min (bands at 320 k-points) to 5.4 min (bands at 262 k-points) on 16 vCPUs (Intel Xeon), summing to 22 min.", "BoltzTraP2, band interpolation and Boltzmann transport, 3 runs (9 atoms, 7 bands): from 2 s (112 irreducible k-points) to 4 s (770 irreducible k-points) on 4 vCPUs (AMD EPYC), summing to 8 s.", "Together these used 5.8 vCPU-hours."]}}